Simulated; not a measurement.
{"subject": "Diffusion of one W adatom on Cu(111) with Pb in a quarter of its top layer", "series": ["Adatoms on Cu(111) with Pb in a quarter of its top layer, in which the adatom changes", "W adatoms on Cu(111), with a solute in a quarter of its top layer, in which the solute changes"], "substrate": "The cell has Cu₆₀Pb₄ and one adatom, in 10.07 × 10.07 Å at 60°, and is 21.7 Å high. It was cut from the fcc crystal (a = 3.561 Å in r²SCAN+rVV10), with close-packed rows along x, and its lowest 32 atoms are held. The added element's arrangement is a chosen model, p(2×2), and wasn't compared with others, such as mixed, clustered or misfitted ones. The clean slab was relaxed in each semilocal method, also from one random shake, which found nothing lower by over 0.02 eV. No other reconstruction was tried, whatever the real face does.", "method": {"r²SCAN+rVV10": "Plane-wave PAW in the DFT code, with a cutoff of 450 eV (the middle of a smooth one), 3 × 3 k-points centred on Γ, Gaussian smearing of 0.15 eV extrapolated to zero, and a dipole correction. Spin is collinear, with a free moment. Each site and saddle is converged to 0.03 eV/Å on DFT's own forces, and each saddle's DFT curvature along its path is negative or nearly zero, unless a doubt says otherwise. Forces had an SCF tolerance of 1e-6 eV an atom, which is looser than the default. Each energy had the default, and the program's search for lower electronic states.", "PBEsol": "Converged in the same way at its own lattice constant (+0.1%), with a cutoff of 420 eV. Its points began at r²SCAN+rVV10's, and it had no search of its own for other sites or paths.", "RPBE": "Converged in the same way at its own lattice constant (+3.2%), with a cutoff of 420 eV. Its points began at r²SCAN+rVV10's, and it had no search of its own for other sites or paths.", "search": "The learned potential PET-MAD-S v1.6.0 and then PET-OMat-S v1.0.0, corrected to this case's 37 r²SCAN+rVV10 points, proposed the structures. From 10 unlike places it found 2 sites and traced 1 path between sites, and 5 exchanges with one surface atom, of which DFT followed the lowest if it came within about 0.6 eV of the hops. Every energy here is DFT's, but which sites a saddle joins, and the stability of each point in other directions, rest on that corrected potential.", "left_out": "The energies have no zero-point or thermal part, and no spin–orbit coupling. The cell is neutral, and the surface has no defects but those named."}, "known_errors": ["No measurement on a strained, capped, alloyed or partly covered metal was compared. Against 87 measured barriers on flat faces, mostly of metals, r²SCAN+rVV10's median error is 26% (0.08 eV), more often too high than too low, which misses our mark of 20%. Between cases that share an adatom or a substrate and differ by over 0.1 eV, it has the right order in 169 of 186 pairs, with a mean error of 47% of the mean difference. The measurements have errors too, and those of different laboratories sometimes differ severalfold. On the 67 that all three have, the median errors are 25% in r²SCAN+rVV10, 26% in PBEsol and 19% in RPBE.", "Against 26 measured adsorption energies of metal atoms, nearly all on metals, r²SCAN+rVV10's median error is 26% (0.53 eV; always guessing the measured median gives 15%), and it binds too strongly in 21. That misses our mark of 10%.", "A harder search from other starts, begun on another potential, was made for 24 random cases of this sort. It changed none of 31 barriers by over 0.03 eV, and 2 more had a value in only one of the searches. Rearranged structures are only met by chance, and it met one over 0.1 eV below the usual search's lowest in 1 of those cases. In one its lowest site was 1.6 eV (20%) higher.", "In 15 random cases on flat metals, two more layers with a finer k-mesh and more vacuum changed barriers by a mean of 0.01 eV (2% of their mean size) and at most 0.03 eV, and adsorption energies by a mean of 0.04 eV (1% or less of their mean size) and at most 0.14 eV. In 1 case the larger cell gave no barrier. In one more the two cells' lowest sites were unlike structures, 2.8 eV apart.", "In 11 random cases on flat metals, a wider cell changed barriers by a mean of 0.01 eV (3% of their mean size) and at most 0.07 eV, and adsorption energies by a mean of 0.04 eV (1% of their mean size) and at most 0.11 eV. In one more the two cells' lowest sites were unlike structures, 1.1 eV apart."], "meanings": "An adsorption energy is from the clean slab and the free atom, and is negative where the atom binds. A barrier for hopping is the highest saddle on the lowest route that was found from the adatom's lowest site to a copy of it, less that site's energy. A structure counts as rearranged, and not as a site, if an atom of the slab has left its place, or if the adatom lies over 2 Å below where it would touch the slab from above (by covalent radii). In an exchange the adatom takes a surface atom's place, and that atom becomes the adatom. Its barrier also counts from the lowest site.", "doubts": ["Some of these results are doubtful; see the notes after them."], "energies_eV": {"barrier for hopping, in the easiest direction": {"r²SCAN+rVV10": 0.746, "PBEsol": 0.913, "RPBE": 0.773}, "barrier for exchange with a surface atom": {"r²SCAN+rVV10": 1.068, "PBEsol": 1.128, "RPBE": 0.888}, "adsorption energy": {"r²SCAN+rVV10": -3.777, "PBEsol": -4.577, "RPBE": -3.328}, "energy after an exchange, from the adatom's lowest site": {"r²SCAN+rVV10": -1.242}, "adsorption energy in the rearranged structure": {"r²SCAN+rVV10": -5.369}}, "agreement_between_methods": ["The barrier for hopping spans 0.167 eV among these 3 methods, or 21% of their mean size.", "The adsorption energy spans 1.249 eV among these 3 methods, or 32% of their mean size.", "Of the easiest hop and exchange, the easiest hop is lower in r²SCAN+rVV10, PBEsol and RPBE.", "They agree on the sign of each energy that more than one of them gives."], "rates_per_second": {"about": "At 25, 100, 250 and 400 °C, for crossing one copy of that saddle from the site that its barrier counts from, by transition-state theory with no tunnelling or recrossing. Every method takes r²SCAN+rVV10's prefactors, which treat the adatom alone, on a held slab, as a quantum harmonic oscillator. The prefactors haven't been checked against measurements, and an error of 0.1 eV in a barrier changes a rate 49-fold at 25 °C and 5.6-fold at 400 °C.", "hopping, in the easiest direction": {"prefactor": "2.6e12, 2.6e12, 2.6e12, 2.6e12 (from vibrations of 2.8, 2.8 and 3.7 THz at the site, and 3.2 and 3.5 THz across the saddle)", "r²SCAN+rVV10": "6.4e-1, 2.2e2, 1.7e5, 6.7e6", "PBEsol": "9.6e-4, 1.2e0, 4.1e3, 3.8e5", "RPBE": "2.2e-1, 9.4e1, 9.3e4, 4.2e6", "fastest_over_slowest": "6.7e2, 1.8e2, 41, 18"}, "exchange with a surface atom": {"prefactor": "2.6e12, 2.6e12, 2.6e12, 2.6e12 (assumed to be that for hopping in the easiest direction, so these rates may be tenfold off or more)", "r²SCAN+rVV10": "2.3e-6, 9.8e-3, 1.3e2, 2.6e4", "PBEsol": "2.2e-7, 1.5e-3, 3.5e1, 9.3e3", "RPBE": "2.5e-3, 2.6e0, 7.2e3, 5.8e5", "fastest_over_slowest": "1.1e4, 1.7e3, 2.1e2, 63"}}, "routes_in_r²SCAN+rVV10": {"barrier for hopping, in the easiest direction": "Routes of this height span the whole plane. On the corrected potential one of them has 2 moves, of 2.9 and 2.9 Å, and advances by (-5.0, 0.0) Å.", "barrier for exchange with a surface atom": "On the corrected potential the Cu atom that is pushed out ends 3.1 Å from where the adatom was."}, "sites_and_saddles_in_r²SCAN+rVV10": {"lowest site": {"place": "an fcc hollow (above no atom of the second layer)", "nearest_neighbours_A": "3 Cu at 2.46, 3 Pb at 2.92", "height_over_the_clean_slab's_outermost_atom_A": 0.86, "most_displaced_atom_of_the_slab": "Pb, by 0.32 Å", "adatom's_Bader_charge_e": 0.24, "adatom's_Hirshfeld_moment_muB": 1.83, "cell's_moment_muB": 2.01, "change_in_the_work_function_eV": -0.13, "atoms_around_the_adatom_A": "W 0.00 0.00 0.00; Cu 0.00 1.51 -1.94; Cu 1.31 -0.76 -1.94; Cu -1.31 -0.76 -1.94; Pb -2.49 1.44 -0.55; Pb 2.49 1.44 -0.55; Pb 0.00 -2.87 -0.55; Cu 0.00 -1.48 -3.89; Cu 1.28 0.74 -3.89; Cu -1.28 0.74 -3.89"}, "saddle of the hop": {"energy_over_the_lowest_site_eV": 0.746, "place": "the site atop an atom", "nearest_neighbours_A": "1 Cu at 2.35, 2 Pb at 2.80", "height_over_the_clean_slab's_outermost_atom_A": 1.02, "most_displaced_atom_of_the_slab": "Pb, by 0.37 Å", "adatom's_Bader_charge_e": 0.25, "adatom's_Hirshfeld_moment_muB": 3.1, "cell's_moment_muB": 3.19, "change_in_the_work_function_eV": -0.15, "adatom's_rough_share_of_the_motion_along_the_path": 0.9, "atoms_around_the_adatom_A": "W 0.00 0.00 0.00; Cu 0.01 -0.02 -2.35; Pb -2.71 0.00 -0.70; Pb 2.71 0.00 -0.70; Cu -1.25 2.07 -1.93; Cu -1.27 -2.08 -1.92; Cu 1.27 2.07 -1.93; Cu 1.29 -2.08 -1.92"}, "saddle of the exchange": {"energy_over_the_lowest_site_eV": 1.068, "nearest_neighbours_A": "2 Cu at 2.43, 1 Cu at 2.45, 1 Pb at 2.90, 2 Pb at 3.01", "height_over_the_clean_slab's_outermost_atom_A": 0.85, "most_displaced_atom_of_the_slab": "Cu, by 1.41 Å, with its neighbours 2 Cu at 2.33, 1 W at 2.45, 2 Pb at 2.68 Å", "adatom's_Bader_charge_e": 0.29, "adatom's_Hirshfeld_moment_muB": 2.16, "cell's_moment_muB": 2.46, "change_in_the_work_function_eV": -0.08, "adatom's_rough_share_of_the_motion_along_the_path": 0.04, "atoms_around_the_adatom_A": "W 0.00 0.00 0.00; Cu -0.07 1.45 -1.95; Cu 1.22 -0.79 -1.95; Cu -2.04 -1.18 -0.69; Pb 2.46 1.42 -0.58; Pb -2.56 1.45 -0.61; Pb -0.03 -2.95 -0.61; Cu 1.17 0.68 -3.90; Cu -1.38 0.65 -3.84; Cu -0.13 -1.52 -3.84; Cu 3.66 -0.75 -1.86; Cu 1.18 3.54 -1.86"}, "end of the exchange": {"energy_over_the_lowest_site_eV": -1.242, "place": "in the place of the atom that it pushed out", "nearest_neighbours_A": "1 Cu at 2.46, 2 Cu at 2.54, 1 Cu at 2.55, 2 Cu at 2.57, 2 Cu at 2.59, 2 Pb at 2.81", "height_over_the_clean_slab's_outermost_atom_A": -0.94, "most_displaced_atom_of_the_slab": "Cu, by 2.53 Å, with its neighbours 2 Cu at 2.43, 1 W at 2.46 Å", "adatom's_Bader_charge_e": 0.44, "adatom's_Hirshfeld_moment_muB": 0.0, "change_in_the_work_function_eV": -0.16, "atoms_around_the_adatom_A": "W 0.00 0.00 0.00; Cu -1.39 -0.80 1.87; Cu 1.25 2.21 -0.05; Cu 2.54 -0.02 -0.05; Cu -1.25 -0.72 -2.10; Cu 0.00 1.48 -2.10; Cu 1.28 -0.74 -2.10; Cu -2.59 0.00 -0.09; Cu -1.29 -2.24 -0.09; Pb 1.32 -2.22 1.10; Pb -1.27 2.25 1.10; Cu -2.49 1.47 -2.07; Cu 0.03 -2.89 -2.07; Cu 2.54 1.47 -2.05"}, "other site 1": {"energy_over_the_lowest_site_eV": 0.068, "place": "an hcp hollow (above an atom of the second layer)", "nearest_neighbours_A": "3 Cu at 2.48, 3 Pb at 2.93", "height_over_the_clean_slab's_outermost_atom_A": 0.89, "most_displaced_atom_of_the_slab": "Pb, by 0.32 Å", "adatom's_Bader_charge_e": 0.24, "adatom's_Hirshfeld_moment_muB": 2.07, "cell's_moment_muB": 2.37, "change_in_the_work_function_eV": -0.11, "atoms_around_the_adatom_A": "W 0.00 0.00 0.00; Cu -1.31 0.76 -1.96; Cu 0.00 -1.52 -1.96; Cu 1.31 0.76 -1.96; Pb 0.00 2.87 -0.57; Pb -2.49 -1.44 -0.57; Pb 2.49 -1.44 -0.57; Cu 0.00 0.00 -3.94"}, "rearranged structure": {"energy_over_the_lowest_site_eV": -1.592, "nearest_neighbours_A": "4 Cu at 2.52, 3 Cu at 2.55, 2 Cu at 2.56, 1 Pb at 2.82", "height_over_the_clean_slab's_outermost_atom_A": -0.97, "most_displaced_atom_of_the_slab": "Pb, by 2.10 Å, with its neighbours 2 Cu at 2.74, 1 W at 2.82 Å", "adatom's_Bader_charge_e": 0.42, "adatom's_Hirshfeld_moment_muB": 0.0, "change_in_the_work_function_eV": 0.11, "atoms_around_the_adatom_A": "W 0.00 0.00 0.00; Cu 1.26 -2.18 0.04; Cu -1.26 2.18 0.04; Cu -2.52 0.00 0.01; Cu -1.26 -2.18 0.01; Cu 1.28 -0.74 -2.08; Cu 0.00 1.48 -2.08; Cu 2.55 -0.03 -0.04; Cu 1.25 2.23 -0.04; Cu -1.27 -0.73 -2.09; Pb 1.40 0.82 2.30; Cu -2.52 1.46 -2.04; Cu 0.01 -2.91 -2.04; Cu 2.53 1.46 -2.05"}}, "clean_surface": {"work_function_eV": {"r²SCAN+rVV10": 4.14, "PBEsol": 4.09, "RPBE": 3.82}}, "free_atom": {"moment_muB": {"r²SCAN+rVV10": 6.0, "PBEsol": 6.0, "RPBE": 6.0}, "note": "Each is that method's lowest state, while the real atom has 4 unpaired electrons (by ASE's table)."}, "notes_on_the_results": {"doubts": ["The search met a structure in which the atom has gone beneath the surface, or displaced or reacted with its atoms, and which is 1.59 eV lower in r²SCAN+rVV10. So any barriers are those of a metastable adatom, and the barrier to that structure, which wasn't calculated, may be lower.", "The methods give the adatom unlike spins at its lowest site, with 1.8 μB in r²SCAN+rVV10, 0.6 μB in PBEsol and 1.4 μB in RPBE."]}, "run_times": ["r²SCAN+rVV10 relaxation of a bulk metal in the DFT code (1 atoms): 8 s on 8 vCPUs (AMD EPYC).", "r²SCAN+rVV10 relaxation of a clean slab (64 atoms): 339 s on 16 vCPUs (AMD EPYC).", "search for sites and paths on the learned potential PET-MAD-S v1.6.0 (65 atoms): 220 s on 8 vCPUs (Intel Xeon).", "r²SCAN+rVV10 single points that steer the search in the DFT code, 9 runs (65 atoms): 11 to 16 s each on one H100.", "search for sites and paths on the learned potential PET-OMat-S v1.0.0, corrected to the DFT points so far, 4 runs (65 atoms): 188 to 341 s each on 8 vCPUs (AMD EPYC, Intel Xeon).", "r²SCAN+rVV10 points that settle a minimum, and its search for lower states, in the DFT code, 4 runs (65 atoms): 33 to 37 s each on one H100.", "r²SCAN+rVV10 points that settle a saddle, and its search for lower states, in the DFT code, 4 runs (65 atoms): 35 to 42 s each on one H100.", "r²SCAN+rVV10 single point of a clean slab, with the search for lower states, in the DFT code (64 atoms): 414 s on 16 vCPUs (AMD EPYC).", "r²SCAN+rVV10 states of a free atom in the DFT code (1 atoms): 31 s on 8 vCPUs (AMD EPYC).", "r²SCAN+rVV10 single points for the adatom's vibrations in the DFT code, 2 runs (65 atoms): 30 to 32 s each on one H100.", "PBEsol relaxation of a bulk metal in the DFT code (1 atoms): 7 s on 8 vCPUs (AMD EPYC).", "PBEsol relaxation of a clean slab, 2 runs (64 atoms): 18 to 357 s each on 16 vCPUs (AMD EPYC, Intel Xeon).", "PBEsol single point of a clean slab, with the search for lower states, in the DFT code (64 atoms): 309 s on 16 vCPUs (Intel Xeon).", "PBEsol states of a free atom in the DFT code (1 atoms): 13 s on 8 vCPUs (AMD EPYC).", "PBEsol points that settle a minimum, and its search for lower states, in the DFT code, 2 runs (65 atoms): 30 to 32 s each on one H100.", "PBEsol points that settle a saddle, and its search for lower states, in the DFT code, 3 runs (65 atoms): 31 to 41 s each on one H100.", "RPBE relaxation of a bulk metal in the DFT code (1 atoms): 6 s on 8 vCPUs (AMD EPYC).", "RPBE relaxation of a clean slab, 2 runs (64 atoms): 18 to 166 s each on 16 vCPUs (AMD EPYC).", "RPBE single point of a clean slab, with the search for lower states, in the DFT code (64 atoms): 341 s on 16 vCPUs (Intel Xeon).", "RPBE states of a free atom in the DFT code (1 atoms): 13 s on 8 vCPUs (AMD EPYC).", "RPBE points that settle a minimum, and its search for lower states, in the DFT code, 2 runs (65 atoms): 32 to 39 s each on one H100.", "RPBE points that settle a saddle, and its search for lower states, in the DFT code, 3 runs (65 atoms): 31 to 37 s each on one H100."]}